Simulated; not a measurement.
{"formula": "CrNiRuGa", "space_group": "F-43m", "property": "optical response and colour of a metal", "method": {"name": "r²SCAN", "program": "dft", "known_error": "In our tests on 21 metals, its reflectance near 633 nm missed the measured one by 4 percentage points in the median, but by 19 to 28 in copper, TiN and AuAl₂, and in an earlier test by 38 in VN."}, "notes": ["The spectrum is that of independent particles, without local fields or spin–orbit coupling. The free electrons' damping isn't calculated, but taken as 0.1 eV. The transitions between bands are smeared by 0.1 eV, and their lifetimes, which would smooth peaks and dips, are left out.", "A reflectance is a flat surface's at normal incidence, and the colour is that of its mirror reflection in daylight. They and ε are means over polarisations. The film is free-standing and has that mean ε, and the sunlight is AM1.5G. The sphere is far smaller than the wavelength, and a value for a range is a mean over photon energy. The dip is the lowest clear local minimum from 390 to 750 nm, and its place is only rough.", "These are the figures of the magnetic order that is given, and can change much with that order. The plasma energy and colour can be far off if the moments are false.", "The lowest plasmon is taken as the first energy at which ε₁ rises through zero with an ε₂ under 2, or under 5 if that zero is sharp. The strongest peak of energy loss can lie far higher. Over 8 eV ε₁ often grazes zero, so the plasmon can be many eV wide, and another zero could have counted. Its energy hasn't been tested against measurement.", "The remaining notes are on the crystal's structure and ground state.", "r²SCAN puts the magnetic metals Cr, Fe and Co too low in energy beside many of their compounds, so one that has been made can seem unstable, most of all where that element is among its competing phases.", "r²SCAN can give a metal moments that are too large, or that the real one lacks, and can choose the wrong order."], "structure": {"cell": {"a": 5.877}, "sites": [["Cr", "4a", 0, 0, 0], ["Ni", "4c", 0.25, 0.25, 0.25], ["Ru", "4d", 0.75, 0.75, 0.75], ["Ga", "4b", 0.5, 0.5, 0.5]], "relaxed_in": "r²SCAN", "starting_structure": "a calculated one from the Open Quantum Materials Database"}, "values": {"unscreened_plasma_energy_of_free_electrons_eV": 2.54, "lowest_plasmon_eV": 15.96, "interband_onset_eV": null, "reflectance_percent": {"450 nm": 52, "550 nm": 58, "633 nm": 53, "650 nm": 53}, "permittivity_at_633_nm": {"ε1": 8.8, "ε2": 24}, "dip_in_reflectance": {"wavelength_nm": 410, "reflectance_percent": 48}, "interband_ε2": {"0.5 eV": 47, "0.75 eV": 26, "1 eV": 34, "1.25 eV": 37, "1.5 eV": 31, "2 eV": 24, "3 eV": 17, "5 eV": 9.2}, "colour_CIELAB": {"L*": 80, "a*": -6, "b*": 3, "C*": 7}, "sunlight_absorbed_by_an_opaque_piece_percent": 44, "daylight_through_a_10_nm_film_percent": 15, "absorption_of_a_small_sphere_in_water_um2_per_um3": {"400 to 700 nm": 11, "700 to 1350 nm": 3.5}, "mean_interband_ε2_from_800_to_2500_nm": 32}, "ground_state": {"method": "r²SCAN", "program": "dft", "energy_above_hull_meV_per_atom": 29, "magnetic_order": "ferromagnetic"}, "notes_on_the_results": {"notes": ["The mean ε₁ first rises through zero at 0.59 eV, but with an ε₂ of 32 that is too damped to count as a plasmon. The lowest zero that is sharp, or has little loss, is the plasmon at 15.96 eV.", "Up to 8 eV, the mean ε₂ of the transitions between bands has a local peak of 38 at 1.2 eV. It is already over 1 at 0.3 eV, the lowest energy that is looked at, so no onset is given. A clear window, in which it stays under 1 just above the plasmon, is looked for only where the plasmon lies under 5 eV.", "The absorption of a small sphere of it in water has no strong, clear peak between 0.5 and 5 eV, but rises to 58 μm² per μm³ by 5 eV. The sphere's plasmon needs ε₁ near −3.5 and a small ε₂."]}, "run_times": {"this_property": ["r²SCAN single point with independent-particle optics (4 atoms, 16×16×16 k-mesh, 65 bands, k·p interpolation between the k-points, spin-polarised): 54 s on 4 vCPUs (AMD EPYC)."]}}